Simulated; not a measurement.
{"formula": "YScO2Te", "space_group": "P2_1/m", "property": "infrared spectrum", "method": {"name": "r²SCAN, from the harmonic vibrations at Γ and the Born charges", "program": "dft", "known_error": "In our tests of r²SCAN on 200 measured infrared and Raman lines of 41 crystals, half of the frequencies were within 1.6% and nine in ten within 7%, soft ones worst, but no intensity was compared with a measurement."}, "notes": ["By symmetry, the optical modes are 10Ag + 5Bg, seen in Raman spectra alone; and 4Au + 8Bu, seen in infrared spectra alone.", "Only a few kinds of bond are examined in naming a mode's motion, so it may also stretch others.", "The lines are at their harmonic, transverse frequencies. Stability away from Γ wasn't calculated. Intensities are areas, averaged over directions and for a mole of the formula as it's written. A relative one has the largest as 100, and is null where symmetry forbids the line. Brackets give the direction of the field that is absorbed. Only the main shares of the kinetic energy are given.", "The values leave out spin–orbit coupling.", "The remaining notes are on the crystal's structure and ground state.", "The gap in r²SCAN is typically 20 to 30% too narrow, by our tests."], "caution": "Some of these results are doubtful; see the notes after them.", "structure": {"cell": {"a": 6.634, "b": 3.987, "c": 7.454, "beta": 108.28}, "sites": [["Y", "2e", 0.177, 0.25, 0.4276], ["Sc", "2e", 0.1423, 0.25, 0.9147], ["O", "2e", 0.982, 0.25, 0.6309], ["O", "2e", 0.9812, 0.25, 0.1092], ["Te", "2e", 0.5409, 0.25, 0.2455]], "relaxed_in": "r²SCAN", "starting_structure": "a calculated one from the Alexandria database"}, "values": {"infrared_active_lines": 12, "strongest_line_cm-1": 342, "its_intensity_km_per_mol": 1273, "total_intensity_km_per_mol": 4752, "highest_polar_longitudinal_frequency_cm-1": 603, "lines": [{"frequency_cm-1": 69, "symmetry": "Bg", "relative_intensity": null, "raman_active": true, "kinetic_energy": "Te 99%"}, {"frequency_cm-1": 72, "symmetry": "Au (∥ b)", "relative_intensity": 4, "raman_active": false, "kinetic_energy": "Te 56%, Y 17%, Sc 17%"}, {"frequency_cm-1": 92, "symmetry": "Bu (⊥ b)", "relative_intensity": 10, "raman_active": false, "kinetic_energy": "Te 50%, Sc 27%"}, {"frequency_cm-1": 93, "symmetry": "Ag", "relative_intensity": null, "raman_active": true, "kinetic_energy": "Te 73%, Y 17%"}, {"frequency_cm-1": 112, "symmetry": "Ag", "relative_intensity": null, "raman_active": true, "kinetic_energy": "Te 81%"}, {"frequency_cm-1": 141, "symmetry": "Bu (⊥ b)", "relative_intensity": 5, "raman_active": false, "kinetic_energy": "Y 62%, Te 22%"}, {"frequency_cm-1": 146, "symmetry": "Ag", "relative_intensity": null, "raman_active": true, "kinetic_energy": "Y 54%, Te 39%"}, {"frequency_cm-1": 157, "symmetry": "Bg", "relative_intensity": null, "raman_active": true, "kinetic_energy": "Y 79%, Sc 16%"}, {"frequency_cm-1": 160, "symmetry": "Au (∥ b)", "relative_intensity": 0, "raman_active": false, "kinetic_energy": "Sc 54%, Y 42%"}, {"frequency_cm-1": 163, "symmetry": "Bu (⊥ b)", "relative_intensity": 9, "raman_active": false, "kinetic_energy": "Sc 40%, Te 39%"}, {"frequency_cm-1": 193, "symmetry": "Bg", "relative_intensity": null, "raman_active": true, "kinetic_energy": "Sc 83%, Y 17%"}, {"frequency_cm-1": 194, "symmetry": "Ag", "relative_intensity": null, "raman_active": true, "kinetic_energy": "Y 71%, Sc 22%"}, {"frequency_cm-1": 267, "symmetry": "Ag", "relative_intensity": null, "raman_active": true, "kinetic_energy": "Sc 48%, Y 28%, O 24%"}, {"frequency_cm-1": 269, "symmetry": "Bu (⊥ b)", "relative_intensity": 16, "raman_active": false, "kinetic_energy": "Y 39%, O 36%, Sc 25%"}, {"frequency_cm-1": 307, "symmetry": "Ag", "relative_intensity": null, "raman_active": true, "kinetic_energy": "Sc 58%, O 29%"}, {"frequency_cm-1": 329, "symmetry": "Ag", "relative_intensity": null, "raman_active": true, "kinetic_energy": "O 58%, Sc 38%"}, {"frequency_cm-1": 342, "symmetry": "Au (∥ b)", "relative_intensity": 100, "raman_active": false, "kinetic_energy": "O 81%", "motion": "stretches Sc–O"}, {"frequency_cm-1": 366, "symmetry": "Bu (⊥ b)", "relative_intensity": 21, "raman_active": false, "kinetic_energy": "O 70%, Sc 24%"}, {"frequency_cm-1": 379, "symmetry": "Ag", "relative_intensity": null, "raman_active": true, "kinetic_energy": "O 89%"}, {"frequency_cm-1": 418, "symmetry": "Bu (⊥ b)", "relative_intensity": 75, "raman_active": false, "kinetic_energy": "O 87%", "motion": "stretches Sc–O"}, {"frequency_cm-1": 456, "symmetry": "Bu (⊥ b)", "relative_intensity": 93, "raman_active": false, "kinetic_energy": "O 74%, Sc 23%", "motion": "stretches Sc–O"}, {"frequency_cm-1": 459, "symmetry": "Bg", "relative_intensity": null, "raman_active": true, "kinetic_energy": "O 97%", "motion": "stretches Sc–O"}, {"frequency_cm-1": 464, "symmetry": "Au (∥ b)", "relative_intensity": 15, "raman_active": false, "kinetic_energy": "O 96%"}, {"frequency_cm-1": 517, "symmetry": "Ag", "relative_intensity": null, "raman_active": true, "kinetic_energy": "O 99%", "motion": "stretches Sc–O"}, {"frequency_cm-1": 533, "symmetry": "Ag", "relative_intensity": null, "raman_active": true, "kinetic_energy": "O 91%", "motion": "stretches Sc–O"}, {"frequency_cm-1": 534, "symmetry": "Bg", "relative_intensity": null, "raman_active": true, "kinetic_energy": "O 99%", "motion": "stretches Sc–O"}, {"frequency_cm-1": 546, "symmetry": "Bu (⊥ b)", "relative_intensity": 24, "raman_active": false, "kinetic_energy": "O 90%", "motion": "stretches Sc–O"}]}, "ground_state": {"method": "r²SCAN", "program": "dft", "energy_above_hull_meV_per_atom": 4, "magnetic_order": "none"}, "notes_on_the_results": {"notes": ["The second strongest line, at 456 cm⁻¹, is 93% as strong as the strongest, so a small error could make them change places.", "The Born charges, as means over directions and each element's atoms, are 3.94 for Y, 4.02 for Sc, −2.87 for O and −2.23 for Te. A line's dipole needn't follow from the mean Born charges, since their principal values run from −3.40 to −2.28 for O."]}, "run_times": {"this_property": ["r²SCAN DFPT Γ-point phonons, permittivity and Born charges with their ground state (10 atoms, 80 k-points, further k-points of its own for the field's response): 71 s on 16 vCPUs (AMD EPYC)."]}}